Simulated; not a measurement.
{"formula": "Na2RuCl6", "space_group": "P2_1/c", "property": "magnetic ordering temperature, exchange couplings and magnons", "method": {"name": "r²SCAN fit to collinear orders' energies, with a classical Monte Carlo", "program": "The DFT code and UppASD 6.0.2", "known_error": "On insulators in our tests, it came within a quarter of the measured ordering temperature for 8 of 17, and was mostly too high."}, "notes": ["These values belong to the calculated collinear order, which may well not be the real one, and another order would have others.", "The couplings are from the energies of collinear orders, with the relaxed crystal held. 13 runs were made, in cells of up to 36 atoms. The k-meshes have 24 to 48 points.", "The Curie–Weiss temperature is much rougher than an ordering temperature, and can have the wrong sign where couplings compete.", "A coupling's neighbours are the number of such pairs that an atom of its first site has, on average.", "With the same couplings, quantum spins S would have mean-field and Curie–Weiss temperatures (S + 1)/S times as large as these classical ones.", "The remaining notes are on the crystal's structure and ground state.", "r²SCAN can choose the wrong magnetic order, or give one to a crystal that really has none."], "caution": "Some of these results are doubtful; see the notes after them.", "structure": {"cell": {"a": 6.547, "b": 6.86, "c": 11.172, "beta": 122.4}, "sites": [["Na", "4e", 0.3054, 0.1004, 0.7717], ["Ru", "2a", 0, 0, 0], ["Cl", "4e", 0.1081, 0.0268, 0.2361], ["Cl", "4e", 0.2205, 0.713, 0.0552], ["Cl", "4e", 0.3461, 0.1828, 0.0566]], "relaxed_in": "r²SCAN", "starting_structure": "a calculated one from the Alexandria database"}, "values": {"neel_temperature_K": 3.7, "mean_field_temperature_K": 9.5, "curie_weiss_temperature_K": 3.1, "model_keeps_the_order": true, "magnon_bandwidth_meV": 5.4, "fastest_magnon_speed_km_per_s": 1.1, "mean_spins_with_what_they_induce_μB": {"Ru": 2.0}, "chief_couplings": [{"pair": "Ru–Ru", "distance_Å": 6.55, "neighbours": 2, "spins": "parallel", "J_meV": 0.78}, {"pair": "Ru–Ru", "distance_Å": 6.55, "neighbours": 4, "spins": "half opposed", "J_meV": -0.42}, {"pair": "Ru–Ru", "distance_Å": 6.83, "neighbours": 4, "spins": "half opposed", "J_meV": 0.45}, {"pair": "Ru–Ru", "distance_Å": 6.86, "neighbours": 2, "spins": "opposed", "J_meV": -0.45}]}, "ground_state": {"method": "r²SCAN", "program": "dft", "energy_above_hull_meV_per_atom": 0, "magnetic_order": "antiferromagnetic", "kind_of_order_is_decided_in_this_method": false}, "notes_on_the_results": {"notes": ["They are fitted to E = −Σ J e·e over pairs of unit vectors, so a positive J favours parallel spins. There are 4 couplings, out to 6.9 Å, which take in those of longer bonds. The fit misses the energies by 0.04 meV per spin, where those energies span 4.2 meV per spin.", "All of one atom's couplings add up to: Ru +2.45 meV. In such a sum each counts as positive where it favours this order. In the model, parallel spins lie 0.83 meV per spin above this order, with the structure held.", "This order isn't quite stable in the model, but cooling it in UppASD finds nothing that is lower by a thousandth of its energy.", "In one direction its order has next to no stiffness, since its layers or chains are hardly coupled or since couplings cancel, and a lone layer or chain of such spins never quite orders. So the Monte Carlo's figure is only an estimate: the temperature at which the order spreads across the finite sample that was simulated, or across one of its layers. Whether and where the real crystal orders would depend on its anisotropy and on quantum fluctuations, which are left out. Couplings that oppose this order cancel 41% of those that favour it. The Monte Carlo's figure is sensitive to errors in that share.", "The magnons are from linear spin-wave theory without anisotropy. The long waves' speed in the slowest direction couldn't be settled.", "The remaining notes are on the crystal's structure and ground state.", "The magnetic order is undecided, since the lowest states are too close to rank with confidence.", "The gap depends on the order: in r²SCAN and on the same k-points, another state, with a net moment of 2.0 μB per formula unit, has a gap that is 0.11 eV narrower.", "Without a U, the gap in r²SCAN of a compound with moments on an open d shell can be several times too narrow.", "The ground state leaves out spin–orbit coupling, which is strong on Ru, and can change or remove the moments, and with them the order and any gap."]}, "run_times": {"this_property": ["r²SCAN single point, 13 runs (spin-polarised): from 12 s (36 atoms, 24 k-points) to 59 s (36 atoms, 32 k-points) on 16 vCPUs, summing to 6.6 min.", "UppASD, classical Heisenberg Monte Carlo temperature scan with the model's ground state and spin waves (4 spins and 24 couplings per cell, supercells of some thousands of spins): 21 s on 16 vCPUs (Intel Xeon).", "Together these used 1.8 vCPU-hours."]}}